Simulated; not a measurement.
{"material": "amorphous Hf₅₀Si₂₉La₂₁ oxide", "nominal_atomic_percent": {"Hf": 17.27, "La": 7.25, "O": 65.46, "Si": 10.02}, "how_its_cells_were_made": "The learned potential PET-MAD-S 1.6 cooled 6 melts of about 100 atoms (starting temperature 4100 to 4500 K) at 89 to 99 K/ps, with its pressure corrected to DFT's, to 45% of their starting temperature, and then to 300 K in a few ps. VASP, in r²SCAN+rVV10 without spin, then relaxed each glass's atoms and volume at 0 K. Springs kept the hot anions from pairing. So fast a quench leaves more disorder than a real glass has, and the composition may really crystallise or unmix.", "cell": "Number 4 of 6. One cell's values scatter about the glass's.", "atoms_in_the_cell": {"Hf": 18, "La": 8, "O": 68, "Si": 10}, "structure": {"method": "A learned potential's quench, last relaxed in r²SCAN+rVV10 by our DFT code.", "cubic_cell_side_angstrom": 11.153, "positions_angstrom": {"Hf": [[6.57, 5.92, 8.13], [9.12, 6.74, 3.27], [6.48, 0.82, 5.96], [8.69, 1.4, 11.07], [9.44, 5.53, 6.22], [0.59, 8.72, 3.15], [4.06, 10.74, 3.49], [8.51, 8.49, 6.55], [9.63, 9.74, 0.78], [3.4, 8.5, 1.53], [0.08, 3.78, 3.94], [5.54, 6.87, 3.31], [0.54, 8.89, 6.89], [1.11, 7.41, 10.6], [3.16, 2.45, 4.48], [0.9, 1.04, 2.0], [0.81, 3.57, 7.06], [7.11, 9.97, 3.3]], "La": [[4.67, 8.74, 6.48], [3.21, 4.18, 1.37], [6.64, 2.47, 2.65], [2.24, 6.39, 4.86], [8.92, 6.62, 10.21], [9.9, 0.26, 5.16], [0.95, 1.1, 9.65], [4.84, 0.06, 11.11]], "O": [[4.72, 2.95, 9.77], [10.4, 7.38, 6.69], [2.33, 8.24, 6.15], [5.65, 0.27, 2.42], [8.4, 1.58, 6.72], [8.8, 2.95, 1.34], [1.7, 7.85, 8.67], [7.32, 7.76, 2.98], [6.44, 7.08, 9.86], [6.46, 9.86, 9.76], [0.01, 4.19, 2.01], [11.13, 6.07, 9.36], [9.4, 4.7, 4.16], [8.78, 10.82, 9.92], [6.21, 4.94, 3.77], [4.66, 5.27, 8.07], [1.9, 2.08, 0.66], [7.31, 10.4, 7.34], [4.02, 6.53, 2.06], [6.99, 4.41, 9.67], [10.58, 8.37, 10.75], [4.41, 4.13, 5.65], [9.75, 8.5, 2.35], [4.56, 6.9, 4.97], [5.8, 10.21, 4.94], [3.35, 0.88, 9.36], [1.28, 2.57, 5.44], [0.24, 10.3, 1.95], [9.99, 9.98, 6.99], [10.85, 1.86, 3.38], [4.34, 0.97, 5.15], [8.52, 8.58, 8.67], [5.12, 8.75, 0.36], [2.63, 9.0, 3.42], [6.97, 4.85, 6.39], [8.57, 6.01, 8.0], [1.67, 5.37, 11.0], [9.85, 3.74, 7.26], [2.31, 5.05, 6.93], [5.49, 1.39, 7.7], [8.46, 9.51, 4.77], [10.26, 4.25, 10.81], [9.0, 5.65, 1.48], [1.02, 3.52, 9.14], [3.35, 10.58, 1.51], [2.11, 4.2, 3.61], [2.48, 9.06, 10.67], [10.6, 0.75, 0.32], [10.98, 1.61, 7.53], [4.04, 9.38, 8.56], [9.14, 2.21, 9.33], [7.89, 8.5, 0.3], [6.42, 2.69, 5.04], [5.08, 8.93, 2.96], [3.28, 2.87, 7.59], [8.43, 6.9, 5.17], [0.36, 9.63, 4.92], [2.36, 0.9, 3.45], [6.69, 1.93, 11.01], [1.52, 7.69, 1.45], [7.67, 0.67, 4.19], [0.0, 6.88, 3.78], [4.29, 2.79, 2.91], [0.22, 4.96, 5.72], [8.21, 11.02, 1.52], [1.44, 10.27, 8.36], [5.57, 4.03, 0.83], [6.57, 7.64, 7.04]], "Si": [[0.49, 4.72, 10.08], [6.07, 4.24, 5.23], [9.45, 2.23, 7.75], [6.08, 3.45, 10.57], [9.77, 4.24, 1.22], [3.74, 4.4, 7.15], [7.84, 10.02, 8.85], [4.26, 1.94, 8.56], [2.54, 9.22, 9.02], [6.46, 8.47, 10.68]]}}, "density": {"method": "The volume that VASP's r²SCAN+rVV10 gave after the learned potential's quench.", "known_error": "It was 4% from the measured density (root mean square) in 45 oxide glasses and dense films.", "g_per_cm3": 6.81}, "thermal_conductivity": {"method": "Calculated by the harmonic theory of Allen and Feldman, in r²SCAN+rVV10 without spin, by our plane-wave PAW DFT code. That relaxed the cell's atoms again at its volume, to 0.003 eV/Å, and found its force constants by perturbation theory, at 500 eV and Γ. They were interpolated to 4×4×4 wavevectors, with the long-ranged forces of the Born charges. A mode's diffusivity sums its couplings to the others by the heat flux, and we gave that sum's delta function a Gaussian's standard deviation of 1.1 meV, which is four spacings of the lower half of the modes. The modes have Bose–Einstein statistics, and the structure is frozen at every temperature. Anharmonicity, the long free paths of sound waves, any electrons' heat and a film's interfaces are left out.", "known_error": "It usually reads low, and it failed its check on films. For about 55 bulk oxide glasses at room temperature, it gave a median 0.8 of the measured value, and 0.65 to 1.1 for eight in ten. About a quarter of those were measured as diffusivities, which we multiplied by our own heat capacities. For 19 oxide and nitride films the median was 0.8 too, but that range was 0.5 to 1.6, and it predicted the changes between one laboratory's films no better than assuming none. In–Zn and In–Ga–Zn oxides read 0.45 to 0.75, and no oxide of Hf or Zr could be checked. Other temperatures are nearly unchecked, and the cold values can be much lower still, as Si₃N₄'s was at 100 K.", "at_300_k_w_per_m_k": 0.683, "along_x_y_and_z_at_300_k_w_per_m_k": [0.678, 0.683, 0.688], "by_temperature_w_per_m_k": {"100 K": 0.355, "150 K": 0.481, "200 K": 0.572, "250 K": 0.637, "300 K": 0.683, "400 K": 0.741, "500 K": 0.775, "600 K": 0.795}}, "dielectric_response": {"method": "Perturbation theory in r²SCAN+rVV10 by our DFT code, on a shifted 2×2×2 mesh, with the ions' part from the harmonic modes at Γ. One soft mode can dominate that part in a cell.", "known_error": "These weren't themselves checked against measurements. In 356 oxide cells both constants were a median 2% above those of a method in VASP, whose static constant erred by about 25% against measured oxides. That one was 1.6 to 1.8 times too high for five of nine films with much La or Zr, and only 0.4 to 0.6 of the four highest measured constants, those of Nb₂O₅, SrTa₂O₆, LaLuO₃ and a bismuth borate.", "electronic_dielectric_constant": 3.72, "static_dielectric_constant": 15.1, "mean_born_charges_e": {"Hf": 4.75, "La": 4.15, "O": -2.25, "Si": 3.41}}, "run_times": ["r²SCAN+rVV10 relaxation, perturbation theory with a field and Allen–Feldman sums in our DFT code (104 atoms): 756 s on 16 vCPUs (AMD EPYC)."]}